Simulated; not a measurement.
{"material": "amorphous SiO₂/largely crystalline HfO₂ with an oxide layer of 75% Nb and 25% Ta", "family": "dipole layers between amorphous silica and largely crystalline hafnia", "design": {"dopant": "Ta", "codopant": "Nb", "share": 75}, "added_cations_1e14_per_cm2": {"Nb": 5.44, "Ta": 1.81}, "method": "Learned potentials made this structure. NEP89 quenched the two films, and PET-MAD relaxed them, and then, with every mass set to 25 u, melted the middle of the stack at 5000 K, held it at 3200 K for 4.5 ps, cooled it to 1400 K in 9 ps and then to 100 K, and relaxed it. r²SCAN at 500 eV (PAW, Γ point, dipole correction) then relaxed it for up to 12 steps, towards 0.12 eV/Å. Atoms tagged 0 stayed where the potentials put them, and those tagged 2 moved as one body. The undoped stacks' and crystalline oxides' values were calculated beforehand in the DFT code, with the same PAW files. A threshold shift is the vacuum step of a blank, which is the same stack with a layer of HfO₂, less this stack's.", "check_against_measurements": "This method missed its check: for six elements, differences between mean shifts were 0.32 V off, where 0.25 was allowed and predicting no change gives 0.44. That supports a large change's direction, and not its size. The other quantities are unchecked. No measured shift was compared for Nb.", "limits": "There is no silicon channel, gate metal or fixed charge, and the layer was put at the interface by hand. The potentials have no explicit long-range electrostatics. PET-MAD's energies favour large dipoles more than r²SCAN's do, so it probably exaggerates differences between layers. The slab's free faces can set its gap. The melt's height is fixed by an assumed volume for each oxide, which the added thickness mostly repeats.", "note": "This is one small glass. Its step scatters from glass to glass by 0.6 to 1.2 V, depending on the layer, so only the mean of many is a prediction. A state's shares are as the DFT code divides it among the atoms, and another division would give other shares.", "zero_of_the_shifts": "The blank only adds HfO₂ to HfO₂, which should shift nothing, yet its vacuum step lies 0.26 ± 0.05 V from that of the stack with no layer, for an unknown cause. So the zero of these shifts is unsure by about that much, and those from the blank were mostly more negative than the measured ones.", "threshold_shift_of_all_cells_V": {"mean": -0.292, "standard_error": 0.065, "cells": 128, "mean_from_the_stack_with_no_layer": -0.027}, "r2SCAN": {"vacuum_step_hafnia_less_silica_eV": -1.033, "slab_gap_eV": 3.421, "highest_filled_state_shares": {"O": 0.96, "Si": 0.01, "Hf": 0.01, "Ta": 0.0, "Nb": 0.01}, "lowest_empty_state_shares": {"O": 0.33, "Si": 0.01, "Hf": 0.03, "Ta": 0.08, "Nb": 0.56}, "threshold_shift_V": -0.512, "largest_force_left_eV_per_angstrom": 0.068, "dopants": {"Nb": {"effective_coordination_number": 4.82, "oxygen_bond_angstrom": 1.927, "share_of_its_oxygens_on_Si": 0.26, "share_of_its_oxygens_on_Hf": 0.59}, "Ta": {"effective_coordination_number": 5.46, "oxygen_bond_angstrom": 1.968, "share_of_its_oxygens_on_Si": 0.17, "share_of_its_oxygens_on_Hf": 0.58}}, "Si_O_Si_bridges": 41, "oxygens_on_one_Si": 14, "O_O_bonds": 0}, "structure_from_the_learned_potentials": {"cell_angstrom": [10.5, 10.5, 30.0], "elements": "O Si Si Si O O O Si O O O O O O O Si O O Si Si O O Si O O Si O O Si O Si O Si O Si O O O Si O O O O O Si Si O O O Si O O O O Si O O Si O O O O O Si O Si O Si Si Si O O O O O Hf O Hf O O Hf Hf Hf Hf Hf O O O Hf O O O O Hf O Hf O O O O O O O O O O O O O Hf O Hf Hf O Hf Hf O O O O Hf Hf O O O Hf O O Hf O Hf Hf Hf O O O Hf O O O O Hf O O Ta Nb O O O O Nb O Nb O O Ta O Nb O Nb O O O O O O O Nb O O O O", "tags": "1110101001101010110001001000111010000111111011110110101010000101001110101111211111112121212222212212122212221221222111112111222111222211221221211111111111111111111111111111", "positions_angstrom": [[9.987, 1.762, 14.515], [5.936, 9.527, 10.297], [2.736, 9.929, 10.316], [6.634, 8.382, 7.568], [4.114, 9.789, 15.897], [3.826, 2.789, 8.883], [6.032, 8.242, 11.297], [9.465, 2.589, 8.336], [0.504, 2.255, 7.872], [7.882, 6.556, 12.58], [1.977, 8.67, 9.606], [0.215, 10.23, 7.829], [10.47, 10.258, 12.662], [9.564, 5.928, 6.148], [6.923, 0.211, 10.792], [0.152, 10.073, 6.194], [9.942, 4.975, 11.459], [6.439, 2.512, 10.133], [8.408, 1.641, 5.899], [4.251, 2.934, 7.343], [5.741, 6.997, 7.57], [6.863, 3.283, 15.114], [5.97, 5.375, 7.491], [7.142, 5.053, 6.427], [7.318, 4.522, 11.353], [5.689, 0.572, 6.161], [8.088, 7.968, 7.025], [10.138, 7.206, 8.459], [7.663, 1.648, 10.718], [1.628, 5.533, 12.89], [6.178, 4.086, 10.336], [8.391, 1.663, 7.534], [3.431, 3.256, 10.464], [6.766, 9.087, 9.01], [2.854, 0.858, 6.207], [1.548, 0.157, 5.535], [4.211, 0.313, 5.491], [1.662, 0.686, 9.992], [0.598, 7.746, 9.694], [4.662, 4.902, 14.762], [4.646, 4.29, 10.831], [6.985, 5.956, 15.564], [1.977, 3.983, 10.698], [4.683, 4.481, 7.044], [6.992, 7.248, 16.568], [7.052, 7.936, 12.533], [8.228, 9.063, 12.495], [9.043, 2.074, 9.871], [3.076, 2.492, 6.282], [6.054, 4.606, 15.564], [1.22, 6.439, 10.386], [6.43, 4.784, 8.927], [10.043, 8.641, 10.559], [9.149, 4.119, 7.939], [9.78, 8.853, 12.131], [2.651, 0.53, 7.817], [8.35, 7.025, 17.44], [9.586, 7.378, 6.925], [9.504, 0.503, 5.5], [8.792, 3.213, 5.5], [6.974, 1.133, 5.31], [3.509, 2.05, 11.594], [6.045, 9.573, 6.655], [3.419, 0.87, 12.71], [5.433, 1.809, 7.198], [8.686, 4.574, 6.445], [8.016, 1.898, 12.301], [8.522, 5.089, 12.257], [1.077, 5.196, 11.408], [1.196, 0.878, 8.451], [8.721, 4.158, 13.56], [10.424, 8.464, 6.028], [8.471, 0.006, 20.77], [6.525, 0.277, 19.022], [1.436, 2.669, 21.007], [5.053, 6.819, 19.24], [10.152, 1.333, 22.874], [2.997, 4.19, 20.605], [4.857, 7.971, 21.018], [6.792, 8.001, 19.235], [5.841, 9.913, 14.73], [10.152, 4.082, 20.459], [10.19, 9.104, 20.489], [6.703, 9.43, 20.627], [6.652, 5.112, 24.263], [3.571, 6.049, 17.993], [4.903, 9.064, 24.627], [4.908, 2.694, 21.0], [4.903, 7.696, 23.157], [10.007, 9.954, 15.697], [3.148, 3.862, 22.677], [6.652, 6.58, 22.868], [10.155, 3.861, 22.68], [10.151, 5.111, 24.266], [3.15, 1.332, 22.872], [8.318, 1.475, 19.327], [4.899, 3.815, 24.628], [1.404, 9.061, 24.629], [4.98, 0.061, 20.898], [10.151, 6.58, 22.873], [4.822, 0.584, 13.453], [1.404, 3.814, 24.64], [1.401, 1.004, 24.69], [8.402, 1.007, 24.688], [3.718, 8.46, 18.843], [8.398, 6.259, 24.687], [6.659, 3.86, 22.68], [4.903, 1.005, 24.682], [1.476, 8.151, 21.061], [4.902, 2.446, 23.156], [6.659, 9.109, 22.674], [1.558, 1.651, 19.172], [1.401, 7.696, 23.154], [1.401, 6.257, 24.687], [8.402, 7.698, 23.155], [1.212, 6.951, 14.249], [5.276, 4.371, 17.008], [10.442, 7.655, 12.926], [6.596, 2.716, 19.142], [1.336, 5.178, 20.425], [10.152, 10.358, 24.26], [3.118, 9.342, 20.559], [1.104, 10.483, 20.173], [4.736, 5.249, 20.552], [3.154, 6.581, 22.872], [6.654, 10.361, 24.259], [10.154, 9.11, 22.673], [9.262, 9.999, 18.468], [6.608, 4.134, 20.558], [8.414, 7.939, 21.052], [1.401, 2.448, 23.163], [8.404, 2.45, 23.161], [3.151, 10.357, 24.259], [8.407, 3.815, 24.638], [2.394, 1.109, 14.051], [2.999, 3.083, 15.89], [3.151, 5.11, 24.264], [6.655, 1.332, 22.869], [1.432, 7.808, 17.369], [4.904, 6.258, 24.69], [8.405, 9.064, 24.63], [3.357, 8.029, 16.904], [3.151, 9.109, 22.672], [3.166, 2.978, 19.019], [0.685, 0.1, 14.325], [8.355, 6.662, 19.474], [4.361, 9.905, 9.968], [10.165, 2.448, 19.093], [9.641, 5.165, 18.703], [8.432, 5.286, 20.876], [8.259, 2.351, 14.104], [3.284, 0.503, 19.308], [0.239, 6.324, 17.421], [7.192, 8.883, 16.152], [2.799, 10.052, 11.955], [4.982, 1.445, 19.453], [5.447, 7.364, 17.093], [3.508, 4.893, 16.386], [1.794, 0.913, 17.084], [3.335, 1.277, 16.204], [6.724, 5.548, 19.077], [7.424, 0.623, 14.827], [10.354, 6.446, 15.573], [2.932, 6.597, 15.466], [1.619, 8.991, 14.578], [6.114, 8.227, 13.816], [8.368, 2.767, 20.977], [8.546, 10.247, 16.788], [1.459, 5.0, 17.137], [10.087, 7.536, 19.195], [4.693, 1.478, 17.381], [8.27, 1.484, 17.185]]}, "structure_after_r2SCAN": {"cell_angstrom": [10.5, 10.5, 30.0], "elements": "O Si Si Si O O O Si O O O O O O O Si O O Si Si O O Si O O Si O O Si O Si O Si O Si O O O Si O O O O O Si Si O O O Si O O O O Si O O Si O O O O O Si O Si O Si Si Si O O O O O Hf O Hf O O Hf Hf Hf Hf Hf O O O Hf O O O O Hf O Hf O O O O O O O O O O O O O Hf O Hf Hf O Hf Hf O O O O Hf Hf O O O Hf O O Hf O Hf Hf Hf O O O Hf O O O O Hf O O Ta Nb O O O O Nb O Nb O O Ta O Nb O Nb O O O O O O O Nb O O O O", "tags": "1110101001101010110001001000111010000111111011110110101010000101001110101111211111112121212222212212122212221221222111112111222111222211221221211111111111111111111111111111", "positions_angstrom": [[10.17, 1.873, 14.419], [5.962, 9.568, 10.293], [2.769, 9.965, 10.294], [6.634, 8.382, 7.568], [4.326, 9.933, 15.81], [3.826, 2.789, 8.883], [6.064, 8.298, 11.306], [9.465, 2.589, 8.336], [0.504, 2.255, 7.872], [7.964, 6.616, 12.488], [2.004, 8.712, 9.58], [0.215, 10.23, 7.829], [10.544, 10.311, 12.615], [9.564, 5.928, 6.148], [6.968, 0.235, 10.785], [0.152, 10.073, 6.194], [10.001, 5.033, 11.355], [6.461, 2.533, 10.166], [8.408, 1.641, 5.899], [4.251, 2.934, 7.343], [5.741, 6.997, 7.57], [7.064, 3.405, 15.102], [5.97, 5.375, 7.491], [7.142, 5.053, 6.427], [7.368, 4.555, 11.338], [5.689, 0.572, 6.161], [8.088, 7.968, 7.025], [10.138, 7.206, 8.459], [7.698, 1.675, 10.736], [1.696, 5.577, 12.824], [6.208, 4.108, 10.349], [8.391, 1.663, 7.534], [3.47, 3.294, 10.445], [6.766, 9.087, 9.01], [2.854, 0.858, 6.207], [1.548, 0.157, 5.535], [4.211, 0.313, 5.491], [1.672, 0.707, 9.99], [0.627, 7.774, 9.667], [4.926, 5.084, 14.704], [4.674, 4.332, 10.826], [7.268, 6.087, 15.51], [2.012, 4.005, 10.655], [4.683, 4.481, 7.044], [7.253, 7.402, 16.481], [7.115, 7.981, 12.509], [8.289, 9.114, 12.488], [9.065, 2.087, 9.869], [3.076, 2.492, 6.282], [6.302, 4.762, 15.52], [1.299, 6.48, 10.332], [6.43, 4.784, 8.927], [10.082, 8.664, 10.544], [9.149, 4.119, 7.939], [9.844, 8.902, 12.119], [2.651, 0.53, 7.817], [8.613, 7.223, 17.363], [9.586, 7.378, 6.925], [9.504, 0.503, 5.5], [8.792, 3.213, 5.5], [6.974, 1.133, 5.31], [3.572, 2.084, 11.554], [6.045, 9.573, 6.655], [3.553, 0.902, 12.657], [5.433, 1.809, 7.198], [8.686, 4.574, 6.445], [8.083, 1.947, 12.301], [8.603, 5.15, 12.182], [1.137, 5.235, 11.348], [1.196, 0.878, 8.451], [8.86, 4.251, 13.491], [10.424, 8.464, 6.028], [8.73, 0.256, 20.672], [6.795, 0.484, 18.897], [1.711, 2.906, 20.917], [5.309, 7.038, 19.142], [10.419, 1.595, 22.781], [3.266, 4.414, 20.505], [5.119, 8.22, 20.914], [7.05, 8.216, 19.143], [6.03, 9.997, 14.656], [10.418, 4.305, 20.376], [10.456, 9.326, 20.392], [6.976, 9.664, 20.523], [6.919, 5.374, 24.17], [3.81, 6.263, 17.886], [5.17, 9.326, 24.534], [5.172, 2.933, 20.902], [5.17, 7.958, 23.064], [10.236, 10.103, 15.668], [3.414, 4.123, 22.584], [6.918, 6.842, 22.775], [10.422, 4.123, 22.587], [10.418, 5.372, 24.172], [3.416, 1.594, 22.778], [8.587, 1.709, 19.225], [5.166, 4.077, 24.534], [1.671, 9.322, 24.536], [5.268, 0.307, 20.804], [10.418, 6.842, 22.779], [4.985, 0.611, 13.331], [1.67, 4.076, 24.546], [1.668, 1.265, 24.596], [8.668, 1.269, 24.595], [3.945, 8.66, 18.735], [8.665, 6.52, 24.593], [6.926, 4.121, 22.586], [5.17, 1.267, 24.588], [1.742, 8.385, 20.964], [5.169, 2.708, 23.063], [6.926, 9.371, 22.581], [1.823, 1.874, 19.094], [1.668, 7.957, 23.061], [1.667, 6.519, 24.594], [8.669, 7.959, 23.062], [1.379, 7.026, 14.173], [5.502, 4.555, 16.954], [10.528, 7.718, 12.916], [6.862, 2.93, 19.052], [1.601, 5.398, 20.312], [10.418, 10.619, 24.167], [3.383, 9.552, 20.46], [1.343, 10.711, 20.076], [4.995, 5.482, 20.45], [3.42, 6.843, 22.779], [6.921, 10.622, 24.166], [10.421, 9.372, 22.58], [9.492, 10.176, 18.394], [6.872, 4.357, 20.464], [8.668, 8.193, 20.956], [1.668, 2.71, 23.07], [8.67, 2.712, 23.068], [3.418, 10.619, 24.166], [8.674, 4.077, 24.545], [2.57, 1.189, 14.002], [3.257, 3.244, 15.771], [3.417, 5.371, 24.17], [6.922, 1.593, 22.776], [1.639, 7.972, 17.253], [5.17, 6.519, 24.596], [8.672, 9.326, 24.537], [3.557, 8.173, 16.814], [3.418, 9.371, 22.579], [3.444, 3.194, 18.923], [0.85, 0.188, 14.234], [8.605, 6.887, 19.401], [4.394, 9.948, 9.942], [10.43, 2.66, 19.014], [9.868, 5.346, 18.633], [8.696, 5.533, 20.812], [8.431, 2.456, 14.076], [3.537, 0.728, 19.268], [0.47, 6.462, 17.352], [7.44, 9.02, 16.027], [2.87, 10.094, 11.934], [5.248, 1.66, 19.357], [5.711, 7.529, 17.007], [3.742, 5.059, 16.306], [2.058, 1.112, 17.05], [3.565, 1.441, 16.112], [6.99, 5.759, 18.987], [7.579, 0.752, 14.808], [10.556, 6.52, 15.511], [3.139, 6.732, 15.359], [1.773, 9.073, 14.46], [6.209, 8.256, 13.814], [8.629, 3.014, 20.876], [8.75, 10.418, 16.729], [1.713, 5.15, 17.101], [10.348, 7.717, 19.129], [4.924, 1.632, 17.294], [8.542, 1.679, 17.082]]}, "run_times": ["melt and quench of 2 cells with the learned potential PET-MAD, 64 runs (172 atoms): 2,526 to 6,703 s each on 4 vCPUs (AMD EPYC, Intel Xeon).", "r²SCAN relaxation, 128 runs (172 atoms): 105 to 1,336 s each on 16 vCPUs (AMD EPYC, Intel Xeon).", "HSE06 single point, 4 runs (172 atoms): 536 to 884 s each on 16 vCPUs (AMD EPYC)."]}